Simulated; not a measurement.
{"formula": "TlPr(SO4)2", "space_group": "R-3", "property": "effective masses", "method": {"name": "r²SCAN without spin–orbit coupling or phonons, as the bare bands' conductivity masses, averaged over each edge's carriers at 300 K", "program": "Our DFT code and BoltzTraP2 26.3.1"}, "notes": ["A carrier's mass is the harmonic mean over directions.", "The distance to the next band is the least at one k-point, among the states within 0.1 eV of the edge.", "A density-of-states mass gives the effective density of states at 300 K, and can lie under the conductivity mass where a band isn't parabolic.", "Spin–orbit coupling on its heavy atoms can change the masses markedly.", "Real 4f levels, which are left out, can lie within the gap, and then take the place of a band edge.", "Coordinates of k are in the reciprocal axes of the conventional cell.", "The remaining notes are on the crystal's structure and ground state.", "Pr is calculated as trivalent, with its 4f electrons held in the core, so their moment and levels are left out. Its PAW file is pslibrary's, regenerated with an added f projector that was set by agreement with VASP.", "Pr's filled 4f level can really lie above the anions' bands, and narrow the gap greatly.", "The gap in r²SCAN is usually too narrow, unless a real 4f level lies inside it.", "With spin–orbit coupling a gap in r²SCAN is usually too narrow, so it needn't be nearer the real one than the gap without.", "The ground state's values with spin–orbit coupling are our DFT code's without it, plus the changes that VASP finds in r²SCAN, since our DFT code can't add it with our PAW files that hold 4f electrons in the core."], "caution": "Some of these results are doubtful; see the notes after them.", "values": {"electron_mass_mₑ": 3.0, "electron_masses_by_direction_mₑ": {"in the ab plane": 2.5, "along c": 4.8}, "electron_density_of_states_mass_mₑ": 2.5, "effective_density_of_conduction_states_at_300_K_per_cm3": 1e+20, "conduction_bottom_at": "zone-boundary point k = (0, 0, 1.5)", "distance_to_the_next_conduction_band_eV": 0.17, "hole_mass_mₑ": 7.3, "hole_masses_by_direction_mₑ": {"in the ab plane": 7.3, "along c": 7.1}, "hole_density_of_states_mass_mₑ": 19, "effective_density_of_valence_states_at_300_K_per_cm3": 2e+21, "valence_top_at": "near k = (0.54, −0.29, 1.33)", "distance_to_the_next_valence_band_eV": 0.04}, "structure": {"cell": {"a": 5.231, "c": 23.976}, "sites": [["Tl", "3a", 0, 0, 0], ["Pr", "3b", 0, 0, 0.5], ["S", "6c", 0, 0, 0.2483], ["O", "6c", 0, 0, 0.3087], ["O", "18f", 0.0018, 0.2673, 0.2259]], "relaxed_in": "r²SCAN", "starting_structure": "a calculated one from the Alexandria database"}, "ground_state": {"method": "r²SCAN", "program": "our DFT code", "energy_above_hull_meV_per_atom": 22, "magnetic_order_without_4f_moments": "none"}, "notes_on_the_results": {"notes": ["The remaining notes are on the crystal's structure and ground state.", "The ground state's band edges weren't searched for again with spin–orbit coupling, so its gap with that may be too wide."], "on_the_method": {"known_error": "We have no test on bands as narrow as its holes', whose masses depend strongly on the functional, and whose real carriers often hop as small polarons."}}, "run_times": {"this_property": ["Our DFT code, r²SCAN single point with band energies, 2 runs (12 atoms, 49 k-points): 6 s (bands at 1 k-point) and 8 s (bands at 46 k-points) on 4 vCPUs (Intel Xeon).", "Our DFT code, r²SCAN single point with band energies, 4 runs (12 atoms, 49 k-points): from 10 s (bands at 267 k-points) to 19 s (bands at 320 k-points) on 16 vCPUs (Intel Xeon), summing to 61 s.", "BoltzTraP2, band interpolation and Boltzmann transport (12 atoms, 8 bands, 572 irreducible k-points): 7 s on 4 vCPUs (AMD EPYC).", "Together these used 18 vCPU-minutes."]}}